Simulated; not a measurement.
{"material": "amorphous Al₀.₉B₀.₁O₁.₅ on GaN", "family": "amorphous insulators on GaN and silicon carbide", "design": {"channel": "GaN", "host": "Al", "guest": "B", "share": 0.1, "nitrogen": 0}, "what": "one periodic stack of amorphous Al₀.₉B₀.₁O₁.₅ and GaN(0001), with two interfaces", "formula": "Al47Ga120B5H18N120O87", "method": "Quenched from the melt with the learned potential PET-MAD, and partly relaxed in r²SCAN with the channel's inner planes held. The barriers use this stack's line-up, HSE06 edges for the channel, and dielectric-dependent PBE0 edges for the vibrating glass. The channel is two mirrored halves, whose backs are capped with hydrogen and face each other across a gap.", "check_against_measurements": {"summary": "Barriers for holes were compared with 18 photoemission values from three groups, mostly of simple oxides on GaN. A change of insulator within one group's values was 0.63 eV off, against 1.03 eV for predicting no change, but among the metal oxides alone it was hardly better than predicting no change. Barriers for electrons failed the same check (1.6 eV off, no better than no change), and oxynitrides, the interface's own dipole and the other properties are unchecked.", "properties": {"barrier for holes": {"bar": "missed, with an error in a change of 0.63 eV, where 0.5 was allowed and predicting no change gives 1.03", "least_change_taken_as_resolved": "0.65 eV"}}, "failed": {"barrier for electrons": "an error in a change of 1.63 eV, against a bar of 0.50 and 1.60 for predicting no change"}}, "known_limit": "Against 12 measured cases on GaN and SiC, ten of this method's conduction edges were within about 0.8 eV, as often high as low. MgO's was about 3 eV too low, and that of an oxide of Al and Ti 1.5 eV too high. So a change in the barrier for electrons between insulators was no better than predicting none.", "caveats": ["By our own rule, a cell is partly crystallised if its cations' strongest Bragg peak is over half a perfect crystal's. Glassy ones have 0.15 to 0.4 of it, and some lie between.", "The hybrid's gaps of these glasses can miss those of real films by about 2 eV either way. Silica's is 9.9 eV against a measured 8.9 (Afanas'ev and Stesmans, 2000), and MgO's barriers on GaN are 2.3 eV for holes and 0.1 for electrons, against a measured 1.2 and 2.8 (Supardan and colleagues, 2019)."], "against_photoemission": "This very pair wasn't compared. In the check's Al₂O₃ on GaN, the insulator's conduction edge over the channel's valence edge is 0.13 eV above the median of 3 series of measurements (whose values span 0.8 eV), and the barrier for holes is within 0.1 eV of the median of 2 series of measurements (whose values span 0.8 eV). This design may miss by another amount.", "quench_ps": 13.8, "partly_crystallised": false, "strongest_bragg_peak_of_the_cations": 0.19, "barriers_ev": {"electrons": 2.983, "holes": 1.235}, "r2scan_gap_at_one_k_point_ev": 1.749, "largest_force_left_ev_angstrom": 0.107, "structure_from_learned_potential": {"lattice_angstrom": [[9.567, 5.524, 0.0], [-9.567, 5.524, 0.0], [0.0, 0.0, 45.212]], "sites_fractional": [["Ga", 0.0072, 0.5044, 0.6213], ["Ga", 0.167, 0.8358, 0.6188], ["Ga", 0.0002, 0.9992, 0.6219], ["Ga", 0.172, 0.3364, 0.6236], ["Ga", 0.3332, 0.6749, 0.6206], ["Ga", 0.3371, 0.1666, 0.6212], ["Ga", 0.5087, 0.5037, 0.621], ["Ga", 0.6596, 0.8305, 0.6215], ["Ga", 0.5067, 0.006, 0.6164], ["Ga", 0.6694, 0.3348, 0.6174], ["Ga", 0.8376, 0.6709, 0.6176], ["Ga", 0.8401, 0.1745, 0.6198], ["N", 0.1655, 0.6691, 0.6052], ["N", 0.3357, 0.0005, 0.6055], ["N", 0.1679, 0.169, 0.6083], ["N", 0.3379, 0.5047, 0.6095], ["N", 0.5005, 0.8356, 0.6046], ["N", 0.5011, 0.3352, 0.6061], ["N", 0.6697, 0.671, 0.6057], ["N", 0.8315, 0.0006, 0.6087], ["N", 0.6745, 0.1728, 0.6043], ["N", 0.839, 0.5018, 0.6061], ["N", 0.0022, 0.838, 0.605], ["N", 0.0092, 0.3381, 0.6068], ["Ga", 0.1663, 0.6668, 0.5627], ["Ga", 0.3331, 0.9999, 0.5626], ["Ga", 0.1666, 0.1671, 0.5641], ["Ga", 0.3336, 0.5004, 0.5643], ["Ga", 0.5001, 0.8329, 0.5624], ["Ga", 0.4995, 0.3334, 0.5629], ["Ga", 0.6666, 0.6675, 0.5628], ["Ga", 0.8327, 0.9995, 0.5641], ["Ga", 0.6681, 0.1675, 0.5618], ["Ga", 0.835, 0.5003, 0.5628], ["Ga", 0.0005, 0.8345, 0.5624], ["Ga", 0.0019, 0.3344, 0.5634], ["N", 0.0, 0.5, 0.549], ["N", 0.1667, 0.8333, 0.549], ["N", 0.0, 0.0, 0.549], ["N", 0.1667, 0.3333, 0.549], ["N", 0.3333, 0.6667, 0.549], ["N", 0.3333, 0.1667, 0.549], ["N", 0.5, 0.5, 0.549], ["N", 0.6667, 0.8333, 0.549], ["N", 0.5, 0.0, 0.549], ["N", 0.6667, 0.3333, 0.549], ["N", 0.8333, 0.6667, 0.549], ["N", 0.8333, 0.1667, 0.549], ["Ga", 0.0, 0.5, 0.5057], ["Ga", 0.1667, 0.8333, 0.5057], ["Ga", 0.0, 0.0, 0.5057], ["Ga", 0.1667, 0.3333, 0.5057], ["Ga", 0.3333, 0.6667, 0.5057], ["Ga", 0.3333, 0.1667, 0.5057], ["Ga", 0.5, 0.5, 0.5057], ["Ga", 0.6667, 0.8333, 0.5057], ["Ga", 0.5, 0.0, 0.5057], ["Ga", 0.6667, 0.3333, 0.5057], ["Ga", 0.8333, 0.6667, 0.5057], ["Ga", 0.8333, 0.1667, 0.5057], ["N", 0.1667, 0.6667, 0.4915], ["N", 0.3333, 1.0, 0.4915], ["N", 0.1667, 0.1667, 0.4915], ["N", 0.3333, 0.5, 0.4915], ["N", 0.5, 0.8333, 0.4915], ["N", 0.5, 0.3333, 0.4915], ["N", 0.6667, 0.6667, 0.4915], ["N", 0.8333, 1.0, 0.4915], ["N", 0.6667, 0.1667, 0.4915], ["N", 0.8333, 0.5, 0.4915], ["N", 0.0, 0.8333, 0.4915], ["N", 1.0, 0.3333, 0.4915], ["Ga", 0.1667, 0.6667, 0.4482], ["Ga", 0.3333, 1.0, 0.4482], ["Ga", 0.1667, 0.1667, 0.4482], ["Ga", 0.3333, 0.5, 0.4482], ["Ga", 0.5, 0.8333, 0.4482], ["Ga", 0.5, 0.3333, 0.4482], ["Ga", 0.6667, 0.6667, 0.4482], ["Ga", 0.8333, 1.0, 0.4482], ["Ga", 0.6667, 0.1667, 0.4482], ["Ga", 0.8333, 0.5, 0.4482], ["Ga", 0.0, 0.8333, 0.4482], ["Ga", 1.0, 0.3333, 0.4482], ["N", 0.0, 0.5, 0.4341], ["N", 0.1667, 0.8333, 0.4341], ["N", 0.0, 0.0, 0.4341], ["N", 0.1667, 0.3333, 0.4341], ["N", 0.3333, 0.6667, 0.4341], ["N", 0.3333, 0.1667, 0.4341], ["N", 0.5, 0.5, 0.4341], ["N", 0.6667, 0.8333, 0.4341], ["N", 0.5, 0.0, 0.4341], ["N", 0.6667, 0.3333, 0.4341], ["N", 0.8333, 0.6667, 0.4341], ["N", 0.8333, 0.1667, 0.4341], ["Ga", 0.0, 0.5, 0.3908], ["Ga", 0.1667, 0.8333, 0.3908], ["Ga", 0.0, 0.0, 0.3908], ["Ga", 0.1667, 0.3333, 0.3908], ["Ga", 0.3333, 0.6667, 0.3908], ["Ga", 0.3333, 0.1667, 0.3908], ["Ga", 0.5, 0.5, 0.3908], ["Ga", 0.6667, 0.8333, 0.3908], ["Ga", 0.5, 0.0, 0.3908], ["Ga", 0.6667, 0.3333, 0.3908], ["Ga", 0.8333, 0.6667, 0.3908], ["Ga", 0.8333, 0.1667, 0.3908], ["N", 0.1667, 0.6667, 0.3766], ["N", 0.3333, 1.0, 0.3766], ["N", 0.1667, 0.1667, 0.3766], ["N", 0.3333, 0.5, 0.3766], ["N", 0.5, 0.8333, 0.3766], ["N", 0.5, 0.3333, 0.3766], ["N", 0.6667, 0.6667, 0.3766], ["N", 0.8333, 1.0, 0.3766], ["N", 0.6667, 0.1667, 0.3766], ["N", 0.8333, 0.5, 0.3766], ["N", 0.0, 0.8333, 0.3766], ["N", 1.0, 0.3333, 0.3766], ["H", 0.3333, 1.0, 0.3541], ["H", 0.1667, 0.1667, 0.3541], ["H", 0.3333, 0.5, 0.3541], ["H", 0.5, 0.8333, 0.3541], ["H", 0.6667, 0.6667, 0.3541], ["H", 0.6667, 0.1667, 0.3541], ["H", 0.8333, 0.5, 0.3541], ["H", 0.0, 0.8333, 0.3541], ["H", 1.0, 0.3333, 0.3541], ["Ga", 0.9995, 0.4948, 0.9982], ["Ga", 0.1669, 0.8286, 0.0026], ["Ga", 0.9959, 0.9988, 0.0007], ["Ga", 0.1721, 0.3262, 0.9988], ["Ga", 0.3379, 0.6593, 0.0016], ["Ga", 0.3316, 0.1524, 0.0002], ["Ga", 0.5036, 0.4896, 0.0017], ["Ga", 0.6696, 0.827, 0.0011], ["Ga", 0.4995, 0.9868, 0.9998], ["Ga", 0.6645, 0.326, 0.0009], ["Ga", 0.838, 0.6623, 0.0025], ["Ga", 0.8309, 0.1623, 0.9962], ["N", 0.1669, 0.6578, 0.0137], ["N", 0.336, 0.991, 0.0153], ["N", 0.1685, 0.1616, 0.0145], ["N", 0.3348, 0.4902, 0.0148], ["N", 0.5034, 0.8249, 0.0153], ["N", 0.497, 0.3207, 0.0148], ["N", 0.6688, 0.6596, 0.0146], ["N", 0.8299, 0.9993, 0.0143], ["N", 0.6648, 0.1586, 0.0133], ["N", 0.8347, 0.4934, 0.0146], ["N", 0.001, 0.8336, 0.0149], ["N", 0.0026, 0.3284, 0.0109], ["Ga", 0.1664, 0.6647, 0.0574], ["Ga", 0.3344, 0.9995, 0.0579], ["Ga", 0.1673, 0.1665, 0.0573], ["Ga", 0.333, 0.4981, 0.0577], ["Ga", 0.5007, 0.8328, 0.0579], ["Ga", 0.4994, 0.3312, 0.0577], ["Ga", 0.6667, 0.6661, 0.0579], ["Ga", 0.8329, 0.0008, 0.0572], ["Ga", 0.6666, 0.165, 0.0568], ["Ga", 0.8338, 0.4988, 0.0577], ["Ga", 0.0003, 0.8343, 0.058], ["Ga", 0.0002, 0.3323, 0.0561], ["N", 0.0, 0.5, 0.0716], ["N", 0.1667, 0.8333, 0.0716], ["N", 0.0, 0.0, 0.0716], ["N", 0.1667, 0.3333, 0.0716], ["N", 0.3333, 0.6667, 0.0716], ["N", 0.3333, 0.1667, 0.0716], ["N", 0.5, 0.5, 0.0716], ["N", 0.6667, 0.8333, 0.0716], ["N", 0.5, 0.0, 0.0716], ["N", 0.6667, 0.3333, 0.0716], ["N", 0.8333, 0.6667, 0.0716], ["N", 0.8333, 0.1667, 0.0716], ["Ga", 0.0, 0.5, 0.1149], ["Ga", 0.1667, 0.8333, 0.1149], ["Ga", 0.0, 0.0, 0.1149], ["Ga", 0.1667, 0.3333, 0.1149], ["Ga", 0.3333, 0.6667, 0.1149], ["Ga", 0.3333, 0.1667, 0.1149], ["Ga", 0.5, 0.5, 0.1149], ["Ga", 0.6667, 0.8333, 0.1149], ["Ga", 0.5, 0.0, 0.1149], ["Ga", 0.6667, 0.3333, 0.1149], ["Ga", 0.8333, 0.6667, 0.1149], ["Ga", 0.8333, 0.1667, 0.1149], ["N", 0.1667, 0.6667, 0.129], ["N", 0.3333, 1.0, 0.129], ["N", 0.1667, 0.1667, 0.129], ["N", 0.3333, 0.5, 0.129], ["N", 0.5, 0.8333, 0.129], ["N", 0.5, 0.3333, 0.129], ["N", 0.6667, 0.6667, 0.129], ["N", 0.8333, 1.0, 0.129], ["N", 0.6667, 0.1667, 0.129], ["N", 0.8333, 0.5, 0.129], ["N", 0.0, 0.8333, 0.129], ["N", 1.0, 0.3333, 0.129], ["Ga", 0.1667, 0.6667, 0.1723], ["Ga", 0.3333, 1.0, 0.1723], ["Ga", 0.1667, 0.1667, 0.1723], ["Ga", 0.3333, 0.5, 0.1723], ["Ga", 0.5, 0.8333, 0.1723], ["Ga", 0.5, 0.3333, 0.1723], ["Ga", 0.6667, 0.6667, 0.1723], ["Ga", 0.8333, 1.0, 0.1723], ["Ga", 0.6667, 0.1667, 0.1723], ["Ga", 0.8333, 0.5, 0.1723], ["Ga", 0.0, 0.8333, 0.1723], ["Ga", 1.0, 0.3333, 0.1723], ["N", 0.0, 0.5, 0.1865], ["N", 0.1667, 0.8333, 0.1865], ["N", 0.0, 0.0, 0.1865], ["N", 0.1667, 0.3333, 0.1865], ["N", 0.3333, 0.6667, 0.1865], ["N", 0.3333, 0.1667, 0.1865], ["N", 0.5, 0.5, 0.1865], ["N", 0.6667, 0.8333, 0.1865], ["N", 0.5, 0.0, 0.1865], ["N", 0.6667, 0.3333, 0.1865], ["N", 0.8333, 0.6667, 0.1865], ["N", 0.8333, 0.1667, 0.1865], ["Ga", 0.0, 0.5, 0.2298], ["Ga", 0.1667, 0.8333, 0.2298], ["Ga", 0.0, 0.0, 0.2298], ["Ga", 0.1667, 0.3333, 0.2298], ["Ga", 0.3333, 0.6667, 0.2298], ["Ga", 0.3333, 0.1667, 0.2298], ["Ga", 0.5, 0.5, 0.2298], ["Ga", 0.6667, 0.8333, 0.2298], ["Ga", 0.5, 0.0, 0.2298], ["Ga", 0.6667, 0.3333, 0.2298], ["Ga", 0.8333, 0.6667, 0.2298], ["Ga", 0.8333, 0.1667, 0.2298], ["N", 0.1667, 0.6667, 0.2439], ["N", 0.3333, 1.0, 0.2439], ["N", 0.1667, 0.1667, 0.2439], ["N", 0.3333, 0.5, 0.2439], ["N", 0.5, 0.8333, 0.2439], ["N", 0.5, 0.3333, 0.2439], ["N", 0.6667, 0.6667, 0.2439], ["N", 0.8333, 1.0, 0.2439], ["N", 0.6667, 0.1667, 0.2439], ["N", 0.8333, 0.5, 0.2439], ["N", 0.0, 0.8333, 0.2439], ["N", 1.0, 0.3333, 0.2439], ["H", 0.3333, 1.0, 0.2665], ["H", 0.1667, 0.1667, 0.2665], ["H", 0.3333, 0.5, 0.2665], ["H", 0.5, 0.8333, 0.2665], ["H", 0.6667, 0.6667, 0.2665], ["H", 0.6667, 0.1667, 0.2665], ["H", 0.8333, 0.5, 0.2665], ["H", 0.0, 0.8333, 0.2665], ["H", 1.0, 0.3333, 0.2665], ["O", 0.5024, 0.4782, 0.8625], ["O", 0.8533, 0.2291, 0.6602], ["O", 0.5881, 0.6531, 0.7193], ["O", 0.5083, 0.8342, 0.7099], ["Al", 0.0211, 0.4082, 0.8564], ["O", 0.5622, 0.5186, 0.6611], ["Al", 0.8621, 0.212, 0.7286], ["O", 0.9697, 0.4981, 0.9557], ["O", 0.8964, 0.1074, 0.9062], ["O", 0.8382, 0.6535, 0.6583], ["O", 0.6841, 0.0316, 0.862], ["O", 0.1687, 0.423, 0.8345], ["Al", 0.5662, 0.6009, 0.8902], ["Al", 0.0327, 0.709, 0.857], ["O", 0.0008, 0.3536, 0.8954], ["Al", 0.9986, 0.0308, 0.6977], ["O", 0.0244, 0.9285, 0.7646], ["Al", 0.2725, 0.6228, 0.8386], ["O", 0.7007, 0.8272, 0.9604], ["O", 0.2826, 0.3236, 0.7116], ["O", 0.6094, 0.8847, 0.914], ["O", 0.6725, 0.3366, 0.9602], ["O", 0.2884, 0.0957, 0.9609], ["B", 0.9689, 0.0394, 0.8107], ["Al", 0.8188, 0.335, 0.9403], ["O", 0.3206, 0.7429, 0.6571], ["O", 0.1519, 0.0692, 0.9109], ["Al", 0.3116, 0.8428, 0.8846], ["O", 0.2477, 0.9608, 0.8056], ["O", 0.0091, 0.6223, 0.7675], ["Al", 0.8607, 0.8427, 0.7502], ["Al", 0.6007, 0.402, 0.9324], ["O", 0.8573, 0.8655, 0.9173], ["O", 0.8443, 0.6228, 0.865], ["Al", 0.0093, 0.3523, 0.6804], ["Al", 0.7929, 0.9823, 0.932], ["O", 0.7517, 0.1536, 0.7592], ["O", 0.7599, 0.167, 0.8185], ["O", 0.7841, 0.665, 0.7609], ["O", 0.8626, 0.6747, 0.9612], ["O", 0.962, 0.1583, 0.7087], ["O", 0.3946, 0.3614, 0.8169], ["O", 0.7368, 0.897, 0.7561], ["O", 0.2441, 0.8715, 0.7563], ["O", 0.9225, 0.2006, 0.8568], ["Al", 0.5773, 0.7879, 0.7389], ["Al", 0.1673, 0.6949, 0.6812], ["O", 0.2052, 0.8645, 0.8595], ["O", 0.3216, 0.1439, 0.7564], ["Al", 0.4505, 0.3073, 0.8485], ["O", 0.8607, 0.3978, 0.8461], ["O", 0.4965, 0.0125, 0.7505], ["O", 0.9973, 0.7143, 0.8166], ["O", 0.9823, 0.96, 0.6618], ["Al", 0.2067, 0.3064, 0.8104], ["B", 0.785, 0.1272, 0.8454], ["Al", 0.3152, 0.9201, 0.9421], ["O", 0.3449, 0.1458, 0.6602], ["O", 0.1487, 0.3199, 0.6673], ["O", 0.6905, 0.1351, 0.71], ["O", 0.366, 0.0044, 0.9067], ["Al", 0.326, 0.3098, 0.7491], ["Al", 0.178, 0.9973, 0.8386], ["O", 0.2183, 0.3312, 0.7729], ["O", 0.3469, 0.9168, 0.697], ["Al", 0.3726, 0.4875, 0.945], ["Al", 0.1746, 0.9843, 0.7456], ["Al", 0.7671, 0.4416, 0.8716], ["Al", 0.7605, 0.7238, 0.9404], ["Al", 0.5245, 0.5466, 0.8248], ["O", 0.4361, 0.5992, 0.9134], ["O", 0.6654, 0.7525, 0.8671], ["O", 0.3134, 0.1465, 0.8601], ["Al", 0.852, 0.6091, 0.7914], ["O", 0.1517, 0.0118, 0.7075], ["O", 0.1379, 0.8359, 0.6604], ["O", 0.3722, 0.634, 0.9628], ["O", 0.446, 0.3006, 0.9125], ["O", 0.7503, 0.3863, 0.9093], ["Al", 0.148, 0.7716, 0.7911], ["O", 0.1178, 0.5997, 0.8596], ["O", 0.9646, 0.3937, 0.7169], ["O", 0.4289, 0.6309, 0.8201], ["O", 0.8093, 0.1757, 0.9553], ["O", 0.5893, 0.9149, 0.8028], ["O", 0.0562, 0.5179, 0.6619], ["Al", 0.652, 0.5532, 0.7363], ["Al", 0.5929, 0.8637, 0.8738], ["Al", 0.3908, 0.0482, 0.7788], ["O", 0.5616, 0.0318, 0.6563], ["O", 0.2217, 0.3238, 0.9566], ["O", 0.4089, 0.7782, 0.8649], ["Al", 0.2633, 0.9988, 0.681], ["O", 0.6134, 0.3191, 0.8514], ["O", 0.0005, 0.8847, 0.8609], ["Al", 0.3299, 0.1372, 0.8989], ["O", 0.6164, 0.2559, 0.7404], ["O", 0.4579, 0.9255, 0.9611], ["O", 0.5851, 0.7882, 0.6599], ["O", 0.1563, 0.8077, 0.962], ["Al", 0.4503, 0.7666, 0.9339], ["O", 0.2126, 0.6594, 0.718], ["O", 0.0156, 0.6849, 0.7028], ["O", 0.7455, 0.4243, 0.7926], ["O", 0.4234, 0.7352, 0.7587], ["O", 0.3468, 0.527, 0.6814], ["O", 0.1109, 0.1126, 0.8217], ["O", 0.6699, 0.5786, 0.9168], ["Al", 0.0338, 0.5805, 0.731], ["Al", 0.5902, 0.3243, 0.7716], ["Al", 0.4737, 0.8713, 0.6755], ["O", 0.266, 0.7207, 0.8071], ["Al", 0.7476, 0.0338, 0.787], ["O", 0.3013, 0.7681, 0.9198], ["Al", 0.3611, 0.8313, 0.7326], ["O", 0.5137, 0.4216, 0.7574], ["O", 0.7055, 0.6266, 0.8171], ["O", 0.7254, 0.5016, 0.7103], ["Al", 0.8165, 0.765, 0.8437], ["Al", 0.5257, 0.6361, 0.6824], ["O", 0.8856, 0.8536, 0.7105], ["O", 0.5273, 0.192, 0.799], ["B", 0.6239, 0.1354, 0.7406], ["O", 0.8672, 0.9095, 0.8192], ["Al", 0.9591, 0.7856, 0.6826], ["Al", 0.7012, 0.4936, 0.6739], ["B", 0.9389, 0.2156, 0.8888], ["Al", 0.6844, 0.1882, 0.6742], ["Al", 0.0117, 0.8975, 0.8999], ["Al", 0.4401, 0.7645, 0.7963], ["O", 0.5128, 0.4734, 0.9609], ["O", 0.0342, 0.7524, 0.9088], ["O", 0.9928, 0.0472, 0.9618], ["O", 0.9322, 0.1118, 0.7925], ["Al", 0.0099, 0.6722, 0.9431], ["B", 0.2693, 0.3915, 0.6885], ["Al", 0.1615, 0.1399, 0.9469], ["Al", 0.7038, 0.2917, 0.8205], ["O", 0.6773, 0.334, 0.6593]]}, "structure_after_r2scan": {"lattice_angstrom": [[9.567, 5.524, 0.0], [-9.567, 5.524, 0.0], [0.0, 0.0, 45.212]], "sites_fractional": [["Ga", 0.0042, 0.5051, 0.6217], ["Ga", 0.164, 0.8371, 0.6195], ["Ga", 0.9967, 0.0003, 0.6221], ["Ga", 0.1681, 0.3374, 0.6238], ["Ga", 0.33, 0.6771, 0.6212], ["Ga", 0.3337, 0.1683, 0.6212], ["Ga", 0.5047, 0.5051, 0.621], ["Ga", 0.6557, 0.8315, 0.6219], ["Ga", 0.5037, 0.0074, 0.6166], ["Ga", 0.6665, 0.3368, 0.6178], ["Ga", 0.8346, 0.6721, 0.6179], ["Ga", 0.8361, 0.1759, 0.6202], ["N", 0.1623, 0.6702, 0.6054], ["N", 0.3327, 0.0018, 0.6057], ["N", 0.1645, 0.1704, 0.6082], ["N", 0.3344, 0.5062, 0.6095], ["N", 0.4973, 0.837, 0.6047], ["N", 0.4985, 0.3368, 0.6061], ["N", 0.6668, 0.6724, 0.6058], ["N", 0.828, 0.002, 0.6088], ["N", 0.6715, 0.1745, 0.6044], ["N", 0.8366, 0.5032, 0.6062], ["N", 0.9994, 0.8391, 0.6052], ["N", 0.006, 0.3391, 0.6069], ["Ga", 0.166, 0.667, 0.563], ["Ga", 0.3327, 0.9999, 0.5628], ["Ga", 0.166, 0.1674, 0.5643], ["Ga", 0.333, 0.5006, 0.5645], ["Ga", 0.4997, 0.8331, 0.5626], ["Ga", 0.4992, 0.3336, 0.5631], ["Ga", 0.6664, 0.6678, 0.563], ["Ga", 0.8322, 0.9996, 0.5643], ["Ga", 0.6679, 0.1678, 0.562], ["Ga", 0.8349, 0.5005, 0.563], ["Ga", 0.0003, 0.8345, 0.5627], ["Ga", 0.0017, 0.3346, 0.5637], ["N", 0.0, 0.5, 0.549], ["N", 0.1667, 0.8333, 0.549], ["N", 0.0, 0.0, 0.549], ["N", 0.1667, 0.3333, 0.549], ["N", 0.3333, 0.6667, 0.549], ["N", 0.3333, 0.1667, 0.549], ["N", 0.5, 0.5, 0.549], ["N", 0.6667, 0.8333, 0.549], ["N", 0.5, 0.0, 0.549], ["N", 0.6667, 0.3333, 0.549], ["N", 0.8333, 0.6667, 0.549], ["N", 0.8333, 0.1667, 0.549], ["Ga", 0.0, 0.5, 0.5057], ["Ga", 0.1667, 0.8333, 0.5057], ["Ga", 0.0, 0.0, 0.5057], ["Ga", 0.1667, 0.3333, 0.5057], ["Ga", 0.3333, 0.6667, 0.5057], ["Ga", 0.3333, 0.1667, 0.5057], ["Ga", 0.5, 0.5, 0.5057], ["Ga", 0.6667, 0.8333, 0.5057], ["Ga", 0.5, 0.0, 0.5057], ["Ga", 0.6667, 0.3333, 0.5057], ["Ga", 0.8333, 0.6667, 0.5057], ["Ga", 0.8333, 0.1667, 0.5057], ["N", 0.1667, 0.6667, 0.4915], ["N", 0.3333, 1.0, 0.4915], ["N", 0.1667, 0.1667, 0.4915], ["N", 0.3333, 0.5, 0.4915], ["N", 0.5, 0.8333, 0.4915], ["N", 0.5, 0.3333, 0.4915], ["N", 0.6667, 0.6667, 0.4915], ["N", 0.8333, 1.0, 0.4915], ["N", 0.6667, 0.1667, 0.4915], ["N", 0.8333, 0.5, 0.4915], ["N", 0.0, 0.8333, 0.4915], ["N", 1.0, 0.3333, 0.4915], ["Ga", 0.1667, 0.6667, 0.4482], ["Ga", 0.3333, 1.0, 0.4482], ["Ga", 0.1667, 0.1667, 0.4482], ["Ga", 0.3333, 0.5, 0.4482], ["Ga", 0.5, 0.8333, 0.4482], ["Ga", 0.5, 0.3333, 0.4482], ["Ga", 0.6667, 0.6667, 0.4482], ["Ga", 0.8333, 1.0, 0.4482], ["Ga", 0.6667, 0.1667, 0.4482], ["Ga", 0.8333, 0.5, 0.4482], ["Ga", 0.0, 0.8333, 0.4482], ["Ga", 1.0, 0.3333, 0.4482], ["N", 0.0, 0.5, 0.4341], ["N", 0.1667, 0.8333, 0.4341], ["N", 0.0, 0.0, 0.4341], ["N", 0.1667, 0.3333, 0.4341], ["N", 0.3333, 0.6667, 0.4341], ["N", 0.3333, 0.1667, 0.4341], ["N", 0.5, 0.5, 0.4341], ["N", 0.6667, 0.8333, 0.4341], ["N", 0.5, 0.0, 0.4341], ["N", 0.6667, 0.3333, 0.4341], ["N", 0.8333, 0.6667, 0.4341], ["N", 0.8333, 0.1667, 0.4341], ["Ga", 0.0, 0.5, 0.3908], ["Ga", 0.1667, 0.8333, 0.3908], ["Ga", 0.0, 0.0, 0.3908], ["Ga", 0.1667, 0.3333, 0.3908], ["Ga", 0.3333, 0.6667, 0.3908], ["Ga", 0.3333, 0.1667, 0.3908], ["Ga", 0.5, 0.5, 0.3908], ["Ga", 0.6667, 0.8333, 0.3908], ["Ga", 0.5, 0.0, 0.3908], ["Ga", 0.6667, 0.3333, 0.3908], ["Ga", 0.8333, 0.6667, 0.3908], ["Ga", 0.8333, 0.1667, 0.3908], ["N", 0.1667, 0.6667, 0.3766], ["N", 0.3333, 1.0, 0.3766], ["N", 0.1667, 0.1667, 0.3766], ["N", 0.3333, 0.5, 0.3766], ["N", 0.5, 0.8333, 0.3766], ["N", 0.5, 0.3333, 0.3766], ["N", 0.6667, 0.6667, 0.3766], ["N", 0.8333, 1.0, 0.3766], ["N", 0.6667, 0.1667, 0.3766], ["N", 0.8333, 0.5, 0.3766], ["N", 0.0, 0.8333, 0.3766], ["N", 1.0, 0.3333, 0.3766], ["H", 0.3333, 1.0, 0.3541], ["H", 0.1667, 0.1667, 0.3541], ["H", 0.3333, 0.5, 0.3541], ["H", 0.5, 0.8333, 0.3541], ["H", 0.6667, 0.6667, 0.3541], ["H", 0.6667, 0.1667, 0.3541], ["H", 0.8333, 0.5, 0.3541], ["H", 0.0, 0.8333, 0.3541], ["H", 1.0, 0.3333, 0.3541], ["Ga", 0.9991, 0.4977, 0.9976], ["Ga", 0.1657, 0.8305, 0.0028], ["Ga", 0.9965, 0.0005, 0.0009], ["Ga", 0.1716, 0.3282, 0.9989], ["Ga", 0.3367, 0.6614, 0.0017], ["Ga", 0.3321, 0.1544, 0.0001], ["Ga", 0.5029, 0.4923, 0.0016], ["Ga", 0.6697, 0.8306, 0.0006], ["Ga", 0.4982, 0.9888, 0.9996], ["Ga", 0.6642, 0.3282, 0.0001], ["Ga", 0.837, 0.6641, 0.0021], ["Ga", 0.831, 0.1672, 0.9958], ["N", 0.1661, 0.6599, 0.0137], ["N", 0.3351, 0.9927, 0.0154], ["N", 0.1697, 0.164, 0.0146], ["N", 0.3347, 0.4926, 0.0149], ["N", 0.5031, 0.8271, 0.0151], ["N", 0.4972, 0.3233, 0.0145], ["N", 0.6688, 0.6628, 0.0144], ["N", 0.8303, 0.0027, 0.014], ["N", 0.6636, 0.1607, 0.0131], ["N", 0.8344, 0.4954, 0.0144], ["N", 0.9997, 0.8343, 0.0152], ["N", 0.0031, 0.3319, 0.011], ["Ga", 0.1661, 0.6648, 0.0572], ["Ga", 0.3344, 0.9998, 0.0579], ["Ga", 0.1675, 0.1669, 0.0573], ["Ga", 0.333, 0.4983, 0.0576], ["Ga", 0.5009, 0.8333, 0.0577], ["Ga", 0.4995, 0.3314, 0.0575], ["Ga", 0.6669, 0.6666, 0.0576], ["Ga", 0.8327, 0.0013, 0.0569], ["Ga", 0.6664, 0.1654, 0.0565], ["Ga", 0.8337, 0.4991, 0.0574], ["Ga", 1.0, 0.8343, 0.058], ["Ga", 0.0002, 0.3328, 0.0559], ["N", 0.0, 0.5, 0.0716], ["N", 0.1667, 0.8333, 0.0716], ["N", 0.0, 0.0, 0.0716], ["N", 0.1667, 0.3333, 0.0716], ["N", 0.3333, 0.6667, 0.0716], ["N", 0.3333, 0.1667, 0.0716], ["N", 0.5, 0.5, 0.0716], ["N", 0.6667, 0.8333, 0.0716], ["N", 0.5, 0.0, 0.0716], ["N", 0.6667, 0.3333, 0.0716], ["N", 0.8333, 0.6667, 0.0716], ["N", 0.8333, 0.1667, 0.0716], ["Ga", 0.0, 0.5, 0.1149], ["Ga", 0.1667, 0.8333, 0.1149], ["Ga", 0.0, 0.0, 0.1149], ["Ga", 0.1667, 0.3333, 0.1149], ["Ga", 0.3333, 0.6667, 0.1149], ["Ga", 0.3333, 0.1667, 0.1149], ["Ga", 0.5, 0.5, 0.1149], ["Ga", 0.6667, 0.8333, 0.1149], ["Ga", 0.5, 0.0, 0.1149], ["Ga", 0.6667, 0.3333, 0.1149], ["Ga", 0.8333, 0.6667, 0.1149], ["Ga", 0.8333, 0.1667, 0.1149], ["N", 0.1667, 0.6667, 0.129], ["N", 0.3333, 1.0, 0.129], ["N", 0.1667, 0.1667, 0.129], ["N", 0.3333, 0.5, 0.129], ["N", 0.5, 0.8333, 0.129], ["N", 0.5, 0.3333, 0.129], ["N", 0.6667, 0.6667, 0.129], ["N", 0.8333, 1.0, 0.129], ["N", 0.6667, 0.1667, 0.129], ["N", 0.8333, 0.5, 0.129], ["N", 0.0, 0.8333, 0.129], ["N", 1.0, 0.3333, 0.129], ["Ga", 0.1667, 0.6667, 0.1723], ["Ga", 0.3333, 1.0, 0.1723], ["Ga", 0.1667, 0.1667, 0.1723], ["Ga", 0.3333, 0.5, 0.1723], ["Ga", 0.5, 0.8333, 0.1723], ["Ga", 0.5, 0.3333, 0.1723], ["Ga", 0.6667, 0.6667, 0.1723], ["Ga", 0.8333, 1.0, 0.1723], ["Ga", 0.6667, 0.1667, 0.1723], ["Ga", 0.8333, 0.5, 0.1723], ["Ga", 0.0, 0.8333, 0.1723], ["Ga", 1.0, 0.3333, 0.1723], ["N", 0.0, 0.5, 0.1865], ["N", 0.1667, 0.8333, 0.1865], ["N", 0.0, 0.0, 0.1865], ["N", 0.1667, 0.3333, 0.1865], ["N", 0.3333, 0.6667, 0.1865], ["N", 0.3333, 0.1667, 0.1865], ["N", 0.5, 0.5, 0.1865], ["N", 0.6667, 0.8333, 0.1865], ["N", 0.5, 0.0, 0.1865], ["N", 0.6667, 0.3333, 0.1865], ["N", 0.8333, 0.6667, 0.1865], ["N", 0.8333, 0.1667, 0.1865], ["Ga", 0.0, 0.5, 0.2298], ["Ga", 0.1667, 0.8333, 0.2298], ["Ga", 0.0, 0.0, 0.2298], ["Ga", 0.1667, 0.3333, 0.2298], ["Ga", 0.3333, 0.6667, 0.2298], ["Ga", 0.3333, 0.1667, 0.2298], ["Ga", 0.5, 0.5, 0.2298], ["Ga", 0.6667, 0.8333, 0.2298], ["Ga", 0.5, 0.0, 0.2298], ["Ga", 0.6667, 0.3333, 0.2298], ["Ga", 0.8333, 0.6667, 0.2298], ["Ga", 0.8333, 0.1667, 0.2298], ["N", 0.1667, 0.6667, 0.2439], ["N", 0.3333, 1.0, 0.2439], ["N", 0.1667, 0.1667, 0.2439], ["N", 0.3333, 0.5, 0.2439], ["N", 0.5, 0.8333, 0.2439], ["N", 0.5, 0.3333, 0.2439], ["N", 0.6667, 0.6667, 0.2439], ["N", 0.8333, 1.0, 0.2439], ["N", 0.6667, 0.1667, 0.2439], ["N", 0.8333, 0.5, 0.2439], ["N", 0.0, 0.8333, 0.2439], ["N", 1.0, 0.3333, 0.2439], ["H", 0.3333, 1.0, 0.2665], ["H", 0.1667, 0.1667, 0.2665], ["H", 0.3333, 0.5, 0.2665], ["H", 0.5, 0.8333, 0.2665], ["H", 0.6667, 0.6667, 0.2665], ["H", 0.6667, 0.1667, 0.2665], ["H", 0.8333, 0.5, 0.2665], ["H", 0.0, 0.8333, 0.2665], ["H", 1.0, 0.3333, 0.2665], ["O", 0.4918, 0.4863, 0.8623], ["O", 0.8457, 0.2331, 0.6601], ["O", 0.5768, 0.6591, 0.7195], ["O", 0.5018, 0.8448, 0.7104], ["Al", 0.0078, 0.4138, 0.8572], ["O", 0.5544, 0.5212, 0.6612], ["Al", 0.8526, 0.2177, 0.7294], ["O", 0.9702, 0.508, 0.9553], ["O", 0.8821, 0.109, 0.9066], ["O", 0.8305, 0.6559, 0.6585], ["O", 0.6709, 0.0403, 0.8633], ["O", 0.1562, 0.4289, 0.8354], ["Al", 0.5576, 0.6083, 0.89], ["Al", 0.0227, 0.717, 0.8567], ["O", 0.9756, 0.3558, 0.8971], ["Al", 0.9887, 0.0355, 0.6978], ["O", 0.0129, 0.9387, 0.7645], ["Al", 0.2595, 0.6285, 0.8389], ["O", 0.6961, 0.831, 0.9597], ["O", 0.2747, 0.331, 0.7121], ["O", 0.5938, 0.884, 0.9132], ["O", 0.6716, 0.3457, 0.9597], ["O", 0.2925, 0.0984, 0.9603], ["B", 0.9594, 0.05, 0.8107], ["Al", 0.8203, 0.3464, 0.9391], ["O", 0.3127, 0.7488, 0.6571], ["O", 0.1484, 0.0762, 0.9107], ["Al", 0.2975, 0.847, 0.8849], ["O", 0.236, 0.9686, 0.8055], ["O", 0.9994, 0.6308, 0.7675], ["Al", 0.8497, 0.8494, 0.7502], ["Al", 0.5974, 0.4083, 0.932], ["O", 0.8479, 0.8678, 0.9163], ["O", 0.8354, 0.6335, 0.8647], ["Al", 0.0008, 0.3523, 0.6813], ["Al", 0.7724, 0.9728, 0.9292], ["O", 0.7404, 0.1596, 0.7599], ["O", 0.7467, 0.1729, 0.8192], ["O", 0.7737, 0.6724, 0.7609], ["O", 0.8599, 0.6801, 0.9609], ["O", 0.9515, 0.1646, 0.7083], ["O", 0.3844, 0.3708, 0.8167], ["O", 0.7262, 0.9037, 0.7561], ["O", 0.2328, 0.8795, 0.7562], ["O", 0.9097, 0.2072, 0.8576], ["Al", 0.5667, 0.7942, 0.7391], ["Al", 0.1575, 0.6975, 0.6816], ["O", 0.1948, 0.8719, 0.8594], ["O", 0.3103, 0.1526, 0.7571], ["Al", 0.4408, 0.3161, 0.8479], ["O", 0.8503, 0.4063, 0.8463], ["O", 0.4852, 0.0204, 0.7512], ["O", 0.987, 0.7229, 0.8165], ["O", 0.9753, 0.9633, 0.6619], ["Al", 0.1959, 0.3155, 0.8106], ["B", 0.7715, 0.1339, 0.8462], ["Al", 0.3119, 0.9331, 0.9426], ["O", 0.3363, 0.1493, 0.6602], ["O", 0.1418, 0.3223, 0.6673], ["O", 0.6824, 0.1448, 0.7106], ["O", 0.3598, 0.0108, 0.9063], ["Al", 0.3154, 0.3184, 0.7499], ["Al", 0.1679, 0.006, 0.8386], ["O", 0.2073, 0.3416, 0.7732], ["O", 0.3386, 0.9233, 0.6972], ["Al", 0.3694, 0.4912, 0.945], ["Al", 0.1641, 0.9931, 0.7461], ["Al", 0.7578, 0.4524, 0.8716], ["Al", 0.7569, 0.7272, 0.9401], ["Al", 0.5144, 0.5563, 0.8248], ["O", 0.4255, 0.6014, 0.9132], ["O", 0.6539, 0.7604, 0.8668], ["O", 0.3058, 0.155, 0.8598], ["Al", 0.8419, 0.6171, 0.7914], ["O", 0.1423, 0.0182, 0.7077], ["O", 0.1299, 0.8391, 0.6607], ["O", 0.3648, 0.6361, 0.9627], ["O", 0.4397, 0.3068, 0.9128], ["O", 0.7444, 0.3979, 0.909], ["Al", 0.1374, 0.7793, 0.7911], ["O", 0.1054, 0.6056, 0.8601], ["O", 0.9573, 0.3992, 0.7175], ["O", 0.4157, 0.6371, 0.8202], ["O", 0.8103, 0.1925, 0.9559], ["O", 0.5802, 0.9195, 0.8038], ["O", 0.0497, 0.5192, 0.6623], ["Al", 0.6406, 0.5598, 0.7367], ["Al", 0.5779, 0.869, 0.8727], ["Al", 0.3798, 0.0569, 0.7793], ["O", 0.5545, 0.036, 0.6565], ["O", 0.2214, 0.3263, 0.957], ["O", 0.3942, 0.7824, 0.8649], ["Al", 0.2538, 0.0038, 0.6814], ["O", 0.6038, 0.3294, 0.8515], ["O", 0.9918, 0.8955, 0.8608], ["Al", 0.326, 0.1448, 0.8983], ["O", 0.6047, 0.2629, 0.7413], ["O", 0.4522, 0.9285, 0.9609], ["O", 0.5771, 0.7907, 0.66], ["O", 0.153, 0.8155, 0.9623], ["Al", 0.4354, 0.7671, 0.9336], ["O", 0.2051, 0.6667, 0.7182], ["O", 0.0052, 0.687, 0.7029], ["O", 0.7349, 0.4324, 0.7929], ["O", 0.4135, 0.7444, 0.759], ["O", 0.339, 0.5313, 0.6809], ["O", 0.101, 0.1222, 0.8217], ["O", 0.6621, 0.585, 0.9162], ["Al", 0.0269, 0.5867, 0.7316], ["Al", 0.5787, 0.332, 0.7723], ["Al", 0.4636, 0.8769, 0.6761], ["O", 0.2544, 0.7279, 0.8073], ["Al", 0.7371, 0.0397, 0.7877], ["O", 0.2886, 0.7728, 0.92], ["Al", 0.3524, 0.8405, 0.733], ["O", 0.5031, 0.4297, 0.758], ["O", 0.6951, 0.6371, 0.817], ["O", 0.7126, 0.5068, 0.7107], ["Al", 0.8065, 0.7753, 0.8436], ["Al", 0.5179, 0.6389, 0.6823], ["O", 0.8754, 0.8583, 0.7104], ["O", 0.5159, 0.1999, 0.7997], ["B", 0.6137, 0.1434, 0.7416], ["O", 0.857, 0.9205, 0.8195], ["Al", 0.9497, 0.7889, 0.683], ["Al", 0.6928, 0.4966, 0.6744], ["B", 0.9206, 0.2187, 0.8898], ["Al", 0.6774, 0.1919, 0.6745], ["Al", 0.0058, 0.9063, 0.8996], ["Al", 0.4287, 0.7721, 0.7967], ["O", 0.5114, 0.4808, 0.9608], ["O", 0.0289, 0.7623, 0.9087], ["O", 0.9987, 0.0453, 0.9622], ["O", 0.9225, 0.1222, 0.7924], ["Al", 0.0099, 0.6815, 0.9427], ["B", 0.2619, 0.3963, 0.6886], ["Al", 0.1636, 0.1434, 0.9471], ["Al", 0.6942, 0.3004, 0.8209], ["O", 0.6704, 0.3378, 0.6595]]}, "definitions": "The barrier for holes is the channel's valence edge less the insulator's, and that for electrons is the insulator's conduction edge less the channel's. By our own rule, the glass's valence edge passes over one filled level for every 20 anions, which in oxides usually puts it 0.2 to 0.7 eV under the highest, and with nitrogen can put it further. Its conduction edge passes over up to as many empty levels that are spread over fewer than ten atoms.", "run_times": ["r²SCAN and HSE06 on the channel's crystal (4 atoms): 11 s on 16 vCPUs (Intel Xeon).", "melt, quench and vibrations of the glass with PET-MAD, 6 runs (125 atoms): 1,231 to 2,042 s each on 4 vCPUs (AMD EPYC, Intel Xeon).", "r²SCAN relaxation of the glass in the DFT code, 6 runs (125 atoms): 107 to 1,003 s each on 16 vCPUs (AMD EPYC, Intel Xeon).", "levels of the glass in the DFT code, once with HSE06 and twice with dielectric-dependent PBE0, 6 runs (125 atoms): 132 to 288 s each on 16 vCPUs (AMD EPYC, Intel Xeon).", "melt and quench of the insulator on the channel with PET-MAD, 10 runs (307 atoms): 722 to 2,619 s each on 16 vCPUs (AMD EPYC, Intel Xeon).", "r²SCAN relaxation of the stack in the DFT code, 10 runs (397 atoms): 293 to 1,126 s each on 16 vCPUs (AMD EPYC, Intel Xeon)."]}